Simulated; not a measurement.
{"formula": "CoIr5", "space_group": "P-62m", "property": "magnetic ground state among collinear orders", "method": {"name": "r²SCAN", "program": "dft", "known_error": "On metals of V to Ni other than oxides and halides in our tests, it told rightly whether a magnet has a net moment or is an antiferromagnet in 82 of 96, made strong magnets' net moments 14% too large on average, and gave moments to 13 of 22 that have no magnetic order. Its competing phases and elements may have used any of our builds. Put on one zero, their energies agreed within 0.13 meV per atom in nine of ten, but about one magnetic run in fifty ended in another state."}, "notes": ["The moments are spins alone, and a site's is that within a sphere whose radius is about 0.4 of its atom's shortest bond.", "A label such as Ir1 counts that element's sites, in the structure's order.", "The values with spin–orbit coupling rest on a further run, with no atom moved and the spins started along c. All the others leave it out.", "r²SCAN puts the magnetic metals Cr, Fe and Co too low in energy beside many of their compounds, so one that has been made can seem unstable, most of all where that element is among its competing phases.", "Plain r²SCAN's moments in the antiferromagnetic metals that we tested were about right where the measured ones are large, but 1 to 2 μB too high where those are about 2 μB or less. Plain r²SCAN also gives moments, small or large, to many metals that have no magnetic order."], "caution": "Some of these results are doubtful; see the notes after them.", "structure": {"cell": {"a": 4.688, "c": 4.347}, "sites": [["Co", "1a", 0, 0, 0], ["Ir", "2c", "1/3", "2/3", 0], ["Ir", "3g", 0.329, 0, 0.5]], "relaxed_in": "r²SCAN", "starting_structure": "a calculated one from the Alexandria database"}, "values": {"magnetic_order": "antiferromagnetic", "kind_of_order_is_decided_in_this_method": true, "net_moment_μB_per_formula_unit": 0.0, "site_moments_μB": {"Co": [2.07, -2.07], "Ir1": [0.13, -0.13]}, "with_spin_orbit": {"sizes_of_spin_moments_μB": {"Co": 2.03}}, "without_it_on_the_same_k_points": {"sizes_of_spin_moments_μB": {"Co": 2.05}}, "list_of_orders": [{"order": "the ground state's order (spins opposed in all of the Co–Co pairs at 4.35 Å and 2/3 at 4.69 Å)", "energy_meV_per_magnetic_atom": -37}, {"order": "spins opposed in all of the Co–Co pairs at 4.35 Å and none at 4.69 Å", "energy_meV_per_magnetic_atom": -10.9}, {"order": "parallel spins", "energy_meV_per_magnetic_atom": 0}, {"order": "spins opposed in none of the Co–Co pairs at 4.35 Å and 2/3 at 4.69 Å", "energy_meV_per_magnetic_atom": 54}]}, "ground_state": {"method": "r²SCAN", "program": "dft", "energy_above_hull_meV_per_atom": 66}, "notes_on_the_results": {"notes": ["By their coarse meshes of k-points, the list's energies can be several meV off.", "Another structure of this formula, one from Alexandria in space group Cmmm, lies 51 meV per atom below the crystal.", "Spins are opposed in all of the Co–Co pairs at 4.35 Å and in 2/3 at 4.69 Å. The spins form alternating (101) layers, 3.0 Å apart.", "This is the lowest state found from five collinear starts. The list's distances and energies, per Co, are from rougher runs with fewer k-points, on the structure relaxed from parallel spins. With the two compared states relaxed and with the full k-points, this state lies 30 meV per Co below parallel spins. The list leaves out the state without moments, which lies at +382.", "By our own fit to the orders' energies, the couplings compete. So a non-collinear order, which this search leaves out, may be lower."]}}